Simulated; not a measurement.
{"formula": "LaCu3Pd4O12", "space_group": "Im-3", "property": "magnetic ground state among collinear orders", "method": {"name": "r²SCAN", "program": "dft", "known_error": "On oxides and halides that come out as metals without a U in our tests, it told rightly whether a magnet has a net moment or is an antiferromagnet in 25 of 44, and gave moments to 32 of 38 that have no magnetic order. Its competing phases and elements may have used any of our builds. Put on one zero, their energies agreed within 0.13 meV per atom in nine of ten, but about one magnetic run in fifty ended in another state."}, "notes": ["The moments are spins alone, and a site's is that within a sphere whose radius is about 0.4 of its atom's shortest bond.", "r²SCAN binds monovalent Cu in oxides too weakly against divalent Cu and the metal, by about 0.1 eV for each Cu atom in our test against measurement. So it makes Cu₂O unstable against CuO and Cu, though the real one is stable.", "Without a U, r²SCAN can turn an insulating oxide or halide with moments into a metal.", "r²SCAN can give a metal moments that are too large, or that the real one lacks, and can choose the wrong order."], "caution": "Some of these results are doubtful; see the notes after them.", "values": {"magnetic_order": "ferromagnetic", "kind_of_order_is_decided_in_this_method": false, "net_moment_μB_per_formula_unit": 3.33, "magnetisation_T": 0.18, "site_moments_μB": {"Cu": 0.55, "Pd": 0.15, "O": 0.08}, "spin_polarisation_at_fermi_level_percent": -11, "list_of_orders": [{"order": "parallel spins", "energy_meV_per_magnetic_atom": 0}, {"order": "spins opposed in all of the Cu–Cu pairs at 3.77 Å", "energy_meV_per_magnetic_atom": 3.6}, {"order": "spins opposed in 1/3 of the Cu–Cu pairs at 3.77 Å", "energy_meV_per_magnetic_atom": 3.7}, {"order": "spins opposed in 2/3 of the Cu–Cu pairs at 3.77 Å", "energy_meV_per_magnetic_atom": 8.1}]}, "structure": {"cell": {"a": 7.537}, "sites": [["La", "2a", 0, 0, 0], ["Cu", "6b", 0, 0.5, 0.5], ["Pd", "8c", 0.25, 0.25, 0.25], ["O", "24g", 0, 0.1683, 0.3082]], "relaxed_in": "r²SCAN", "starting_structure": "a calculated one from the Alexandria database"}, "ground_state": {"method": "r²SCAN", "program": "dft", "energy_above_hull_meV_per_atom": 3}, "notes_on_the_results": {"notes": ["By their coarse meshes of k-points, the list's energies can be several meV off.", "The polarisation is averaged over about 0.1 eV, and is negative since it favours the minority spin.", "The magnetic order is undecided, since the lowest states are too close to rank with confidence. One of them has opposed spins and no net moment, and the values are for another.", "This is the lowest state found from 14 collinear starts. The list's distances and energies, per Cu, are from rougher runs with fewer k-points, on the structure relaxed from parallel spins. With the full k-points, and relaxed only where that promised a gain, the best other state lies 3.4 meV per Cu higher. The list leaves out the state without moments, which lies at +69.", "It isn't a half-metal: the minority spin has a gap of 0.43 eV, but the Fermi level lies 0.28 eV above it."]}}